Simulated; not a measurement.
{"formula": "CuGaS2", "space_group": "I-42d", "property": "how the gap and the moments change with volume and pressure", "method": {"name": "a calculation under pressure, starting from the crystal as relaxed in vdW-DF3-opt2", "program": "VASP 6.6.1", "run_in": "vdW-DF3-opt2", "as_run": ["VASP calculated the response to pressure, in vdW-DF3-opt2."], "in_general": "The crystal is held at 2% less and more volume, or 1% if its gap is narrow, with its shape and atoms relaxed, in the ground state's own method and magnetic order. The gap is that method's own, and not a hybrid's. No slope counts where the two sides differ widely, as when another band edge or spin state takes over. Our DFT code or VASP gives each cell's forces, stress, moments and levels. Our DFT code relaxes the atoms, and our own scripts do so for VASP, whose stress they correct for its cutoff. They also choose the cells and take differences."}, "structure": {"cell": {"a": 5.336, "c": 10.566}, "sites": [["Cu", "4a", 0, 0, 0], ["Ga", "4b", 0, 0, 0.5], ["S", "8d", 0.2474, 0.25, 0.125]], "relaxed_in": "vdW-DF3-opt2", "starting_structure": "a measured one from the Crystallography Open Database"}, "values": {"gap's_slope_with_the_logarithm_of_the_volume_in_eV": -4.98, "gap's_slope_with_pressure_in_meV_per_GPa": 61.2, "least_direct_gap's_slope_with_the_logarithm_of_the_volume_in_eV": -4.98, "growth_of_the_moments_for_1%_more_volume_in_%": null, "bulk_modulus_under_hydrostatic_pressure_in_GPa": 81}, "notes_on_the_results": {"notes": ["VASP calculated the response to pressure, in vdW-DF3-opt2.", "Under pressure: with 2% less and more volume (steps of 0.02 in ln V), and the shape and atoms relaxed, the pressure changes by +1.72 and −1.53 GPa, which is a bulk modulus of 81.3 GPa. Each 1% of volume changes a by 0.34% and c by 0.32%.", "The vdW-DF3-opt2 gap changes by +101 meV when squeezed and by −98 meV when stretched, so dE/d ln V is −4.98 eV and dE/dP is 61.2 meV per GPa.", "The gap stays direct, so the least direct gap has the same slope."]}, "run_times": {"this_calculation": ["The learned potential PET-OMat, finite-difference Hessian to precondition DFT's relaxation, 5 runs (8 atoms): 8 to 9 s each on 4 vCPUs (AMD EPYC), summing to 44 s.", "VASP, vdW-DF3-opt2 relaxation in a fixed cell, 5 runs (8 atoms, 245 k-points): from 49 s (1 step) to 81 s (2 steps) on 16 vCPUs, summing to 5.1 min.", "VASP, vdW-DF3-opt2 single point with band energies, 3 runs (8 atoms, 147 k-points, bands at 40 k-points): 37 to 52 s each on 16 vCPUs (AMD EPYC), summing to 2.2 min.", "Together these used 2.0 vCPU-hours."]}}